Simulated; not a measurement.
{"formula": "KAl3(SO4)2(OH)6", "space_group": "R-3m", "property": "elastic stiffness", "method": {"name": "r²SCAN, from the stresses under strains of about 1% with the atoms relaxed, at 0 K", "program": "dft", "known_error": "In our tests of r²SCAN on semiconductors and insulators without moments, the bulk modulus was typically 6% from the measured one (167 crystals), and the shear modulus 4%, mostly too high (57)."}, "notes": ["The constants are the independent ones, in Voigt's notation, with x along a and y in the plane of a and b.", "The first three moduli are a polycrystal's, as Hill's means of Reuss's and Voigt's bounds, and they give the sound speeds and the Debye temperature. The hydrostatic bulk modulus is a single crystal's, in the limit of zero pressure. The minimum conductivity is Cahill's estimate of what vibrations alone would carry in the same solid fully disordered, at high temperature, and isn't the crystal's.", "An elastically stable crystal can still have unstable vibrations.", "The remaining notes are on the crystal's structure and ground state.", "The gap in r²SCAN is typically 20 to 30% too narrow, by our tests."], "structure": {"cell": {"a": 6.993, "c": 17.244}, "sites": [["K", "3a", 0, 0, 0], ["Al", "9d", 0.5, 0, 0.5], ["H", "18h", 0.1372, 0.8628, 0.5537], ["S", "6c", 0, 0, 0.3035], ["O", "6c", 0, 0, 0.388], ["O", "18h", 0.1153, 0.8847, 0.726], ["O", "18h", 0.1261, 0.8739, 0.1403]], "relaxed_in": "r²SCAN", "starting_structure": "a measured one from the Crystallography Open Database"}, "values": {"bulk_modulus_GPa": 64.1, "shear_modulus_GPa": 52.2, "young_modulus_GPa": 123, "poisson_ratio": 0.18, "elastically_stable": true, "elastic_constants_GPa": {"C11": 191, "C12": 49.4, "C13": 25.4, "C33": 69.7, "C44": 44.2, "C14": 4.5}, "density_g_per_cm3": 2.83, "hydrostatic_bulk_modulus_GPa": 55.6, "bulk_modulus_bounds_GPa": [55.6, 72.6], "shear_modulus_bounds_GPa": [49.0, 55.4], "universal_anisotropy_index": 0.96, "bulk_over_shear_modulus": 1.23, "young_moduli_along_x_y_z_GPa": [173, 173, 64.3], "linear_compressibilities_along_x_y_z_per_TPa": [2.86, 2.86, 12.3], "longitudinal_sound_speed_km_per_s": 6.88, "transverse_sound_speed_km_per_s": 4.3, "mean_sound_speed_km_per_s": 4.74, "debye_temperature_K": 669, "minimum_lattice_thermal_conductivity_W_per_m_K": 1.9}, "measured": ["Measured: density 2.839 g/cm³ (alunite).", "Measured: density 2.8 g/cm³ (alunite).", "Measured: density 2.8 g/cm³ (alunite, specific gravity)."], "ground_state": {"method": "r²SCAN", "program": "dft", "energy_above_hull_meV_per_atom": 0, "magnetic_order": "none"}, "run_times": {"this_property": ["r²SCAN relaxation in a fixed cell for the elastic constants, 5 runs (26 atoms, 108 k-points): from 9 s (2 steps) to 41 s (6 steps) on 16 vCPUs, summing to 98 s."]}}